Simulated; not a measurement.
{"formula": "ZrPd6Sn", "space_group": "P4/mmm", "property": "Bader charges", "method": {"name": "r²SCAN, with Bader's analysis of the density", "program": "our DFT code", "known_error": "In our tests on over 100 crystals, our DFT code's and VASP's mean charges of an element differed by 0.01 e in the median, and by about 0.3 e at most, in perchlorates, where our DFT code's match a calculation with all the electrons."}, "notes": ["Sites are numbered by element in the order of the structure's list, and are given only where an element's atoms differ by 0.05 e or more.", "A Bader charge is not an oxidation state: in a salt it's usually smaller, and in an alloy it also counts how the atoms share the space.", "Our own script averages the atoms' charges, and gives any maximum of the density on a bond between two like atoms of a non-metal or metalloid to those atoms.", "Electrons between the atoms, as in an electride, count as an atom's unless the density has a maximum there.", "The values leave out spin–orbit coupling."], "structure": {"cell": {"a": 4.006, "c": 7.98}, "sites": [["Zr", "1a", 0, 0, 0], ["Pd", "1c", 0.5, 0.5, 0], ["Pd", "1d", 0.5, 0.5, 0.5], ["Pd", "4i", 0, 0.5, 0.247], ["Sn", "1b", 0, 0, 0.5]], "relaxed_in": "r²SCAN", "starting_structure": "a calculated one from the Alexandria database"}, "values": {"mean_charges_e": {"Zr": 1.83, "Pd": -0.44, "Sn": 0.82}, "charges_of_unlike_sites_e": {"Pd1": -0.55, "Pd2": -0.32, "Pd3": -0.45}, "mean_basin_volumes_Å3": {"Zr": 12.3, "Pd": 16.6, "Sn": 15.8}}, "ground_state": {"method": "r²SCAN", "program": "our DFT code", "energy_above_hull_meV_per_atom": 0, "magnetic_order": "none"}, "run_times": {"this_property": ["Our DFT code, r²SCAN single point with Bader charges (8 atoms, 648 k-points): 18 s on 4 vCPUs (AMD EPYC)."]}}